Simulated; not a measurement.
{"material": "amorphous SiO₂/largely crystalline HfO₂ with an oxide layer of 50% Ga and 50% Po", "family": "dipole layers between amorphous silica and largely crystalline hafnia", "design": {"dopant": "Ga", "codopant": "Po", "share": 50}, "added_cations_1e14_per_cm2": {"Ga": 3.63, "Po": 3.63}, "method": "Learned potentials made this structure. NEP89 quenched the two films, and PET-MAD relaxed them, and then, with every mass set to 25 u, melted the middle of the stack at 5000 K, held it at 3200 K for 4.5 ps, cooled it to 1400 K in 9 ps and then to 100 K, and relaxed it. r²SCAN at 500 eV (PAW, Γ point, dipole correction) then relaxed it for up to 12 steps, towards 0.12 eV/Å. Atoms tagged 0 stayed where the potentials put them, and those tagged 2 moved as one body. The undoped stacks' and crystalline oxides' values were calculated beforehand in the DFT code, with the same PAW files. A threshold shift is the vacuum step of a blank, which is the same stack with a layer of HfO₂, less this stack's.", "check_against_measurements": "This method missed its check: for six elements, differences between mean shifts were 0.32 V off, where 0.25 was allowed and predicting no change gives 0.44. That supports a large change's direction, and not its size. The other quantities are unchecked. No measured shift was compared for Ga. No measured shift was compared for Po.", "limits": "There is no silicon channel, gate metal or fixed charge, and the layer was put at the interface by hand. The potentials have no explicit long-range electrostatics. PET-MAD's energies favour large dipoles more than r²SCAN's do, so it probably exaggerates differences between layers. The slab's free faces can set its gap. The melt's height is fixed by an assumed volume for each oxide, which the added thickness mostly repeats.", "note": "This is one small glass. Its step scatters from glass to glass by 0.6 to 1.2 V, depending on the layer, so only the mean of many is a prediction. A state's shares are as the DFT code divides it among the atoms, and another division would give other shares.", "zero_of_the_shifts": "The blank only adds HfO₂ to HfO₂, which should shift nothing, yet its vacuum step lies 0.26 ± 0.05 V from that of the stack with no layer, for an unknown cause. So the zero of these shifts is unsure by about that much, and those from the blank were mostly more negative than the measured ones.", "threshold_shift_of_all_cells_V": {"mean": -0.516, "standard_error": 0.066, "cells": 127, "mean_from_the_stack_with_no_layer": -0.252}, "r2SCAN": {"vacuum_step_hafnia_less_silica_eV": -1.304, "slab_gap_eV": 3.644, "highest_filled_state_shares": {"O": 0.95, "Si": 0.02, "Hf": 0.02, "Po": 0.0, "Ga": 0.01}, "lowest_empty_state_shares": {"O": 0.48, "Si": 0.02, "Hf": 0.06, "Po": 0.44, "Ga": 0.01}, "threshold_shift_V": 0.338, "largest_force_left_eV_per_angstrom": 0.118, "dopants": {"Ga": {"effective_coordination_number": 4.33, "oxygen_bond_angstrom": 1.883, "share_of_its_oxygens_on_Si": 0.28, "share_of_its_oxygens_on_Hf": 0.72}, "Po": {"effective_coordination_number": 3.69, "oxygen_bond_angstrom": 2.084, "share_of_its_oxygens_on_Si": 0.5, "share_of_its_oxygens_on_Hf": 0.64}}, "Si_O_Si_bridges": 39, "oxygens_on_one_Si": 18, "O_O_bonds": 0}, "HSE06_on_that_structure": {"vacuum_step_hafnia_less_silica_eV": -1.398, "slab_gap_eV": 4.681}, "structure_from_the_learned_potentials": {"cell_angstrom": [10.5, 10.5, 29.0], "elements": "O Si Si Si O O O Si O O O O O O O Si O O Si Si O O Si O O Si O O Si O Si O Si O Si O O O Si O O O O O Si Si O O O Si O O O O Si O O Si O O O O O Si O Si O Si Si Si O O O O Hf O O O Hf Hf O Hf O Hf Hf O O Hf O O O O Hf O O O O Hf Hf O O O Hf O O Hf O O O O Hf O Hf Hf O O Hf Hf Hf O O O O O O O O O Hf O O Hf Hf Hf Hf O O O O Hf O O O O Po Po O O O Po Ga O Ga Po O Ga O O O O O Ga O O O O", "tags": "0001010110010101001110110111000101111000000100001001010101111010110001011212121111122222121211121222222211212221121212112122121111212212112221111111111111111111111111", "positions_angstrom": [[7.743, 0.365, 5.562], [9.655, 6.299, 8.18], [7.18, 1.645, 6.437], [9.88, 6.982, 11.248], [1.966, 5.513, 5.764], [2.358, 3.363, 9.647], [10.245, 7.582, 7.395], [2.872, 9.779, 10.192], [3.71, 9.581, 17.123], [6.762, 8.245, 5.367], [7.498, 1.3, 8.015], [2.496, 0.819, 10.614], [8.402, 5.485, 7.53], [5.186, 8.553, 15.088], [0.429, 5.288, 8.102], [10.354, 2.619, 12.386], [3.124, 0.401, 6.788], [3.268, 7.054, 7.526], [1.144, 8.914, 12.455], [4.717, 6.029, 11.399], [8.547, 6.402, 11.959], [9.973, 4.476, 5.81], [8.73, 5.192, 12.988], [6.022, 9.914, 12.605], [5.882, 6.712, 7.355], [1.824, 6.144, 12.87], [10.208, 8.486, 11.787], [7.034, 10.096, 10.141], [1.796, 0.036, 7.658], [5.55, 1.588, 6.237], [4.544, 6.226, 8.113], [0.643, 6.042, 11.739], [3.195, 3.532, 8.204], [9.5, 6.825, 9.689], [4.917, 9.836, 16.006], [0.215, 2.161, 10.861], [5.566, 7.042, 12.307], [1.057, 1.199, 8.552], [6.973, 10.341, 8.564], [4.412, 6.795, 5.228], [4.245, 4.676, 7.73], [9.366, 8.758, 5.376], [4.045, 2.17, 8.313], [5.268, 4.463, 11.394], [7.913, 9.271, 5.956], [8.308, 4.665, 6.133], [7.144, 5.593, 5.329], [2.264, 9.379, 8.704], [3.426, 3.195, 15.401], [2.872, 6.86, 5.948], [5.365, 10.351, 8.206], [4.624, 6.375, 9.761], [7.734, 9.245, 7.605], [4.445, 9.59, 10.464], [6.051, 6.814, 5.743], [1.719, 5.252, 14.237], [7.751, 3.126, 6.107], [5.712, 10.365, 11.123], [5.752, 4.301, 16.03], [2.173, 8.786, 11.23], [9.494, 5.601, 14.313], [1.903, 3.441, 7.192], [9.509, 1.653, 13.396], [0.908, 4.65, 6.67], [3.229, 5.921, 12.108], [8.618, 8.636, 15.49], [0.64, 10.018, 6.687], [0.274, 8.526, 6.196], [4.538, 0.976, 7.355], [1.535, 1.956, 9.927], [1.712, 7.989, 5.558], [5.394, 1.478, 11.085], [9.047, 10.195, 15.764], [2.219, 5.785, 21.951], [10.328, 2.286, 19.552], [10.192, 2.289, 21.744], [0.676, 5.151, 17.912], [2.22, 9.285, 21.954], [9.487, 1.64, 15.37], [4.679, 5.782, 19.607], [1.911, 6.71, 16.318], [7.476, 4.384, 18.446], [3.537, 5.028, 17.58], [3.685, 9.284, 23.351], [6.35, 0.541, 22.249], [7.465, 2.292, 21.952], [4.937, 5.79, 21.767], [6.35, 7.539, 22.25], [6.53, 2.513, 18.046], [4.98, 0.538, 23.724], [10.059, 7.774, 15.786], [7.796, 4.041, 23.768], [7.369, 0.432, 18.316], [3.58, 0.446, 19.614], [3.632, 3.948, 19.738], [7.462, 9.29, 21.954], [10.497, 3.322, 15.746], [3.685, 2.283, 23.351], [8.942, 2.289, 23.332], [10.234, 7.539, 23.699], [7.794, 0.542, 23.767], [10.19, 5.788, 21.744], [3.684, 5.784, 23.349], [4.937, 9.289, 21.768], [0.574, 7.572, 20.037], [2.47, 0.688, 17.892], [2.537, 7.533, 23.768], [9.106, 1.449, 18.212], [2.537, 4.034, 23.767], [4.98, 7.535, 23.724], [1.105, 0.534, 22.232], [7.667, 8.049, 16.647], [10.308, 5.725, 19.647], [1.105, 4.034, 22.229], [5.991, 9.272, 18.434], [2.537, 0.534, 23.772], [4.939, 2.316, 19.516], [8.942, 5.788, 23.332], [0.167, 5.257, 15.861], [1.088, 9.505, 17.882], [10.236, 4.036, 23.7], [6.027, 7.517, 20.218], [10.233, 0.539, 23.7], [4.98, 4.038, 23.726], [6.321, 0.777, 20.038], [4.938, 2.291, 21.768], [0.679, 0.453, 20.054], [9.013, 3.867, 19.582], [4.507, 9.096, 19.714], [6.123, 5.956, 18.209], [2.22, 2.283, 21.954], [7.3, 7.711, 18.518], [1.104, 7.535, 22.23], [8.941, 9.288, 23.332], [5.438, 2.21, 15.946], [7.464, 5.789, 21.952], [4.304, 0.607, 15.162], [1.643, 7.693, 13.46], [7.795, 7.539, 23.766], [6.35, 4.04, 22.25], [10.19, 9.289, 21.744], [0.987, 4.054, 20.164], [3.54, 7.416, 19.501], [6.224, 0.281, 16.532], [6.377, 2.936, 12.168], [3.784, 5.192, 15.572], [7.646, 2.453, 15.503], [1.283, 2.862, 13.108], [1.441, 2.395, 18.28], [2.491, 1.44, 14.053], [6.196, 8.337, 13.488], [7.936, 8.318, 14.082], [2.172, 4.095, 18.533], [1.447, 8.617, 15.97], [8.524, 6.279, 19.14], [7.496, 4.339, 15.354], [1.215, 10.243, 13.343], [6.134, 4.066, 20.091], [8.516, 4.925, 16.743], [9.388, 3.925, 12.208], [7.266, 4.724, 13.569], [10.432, 9.278, 19.565], [5.391, 2.54, 13.81], [1.509, 0.954, 15.792], [8.619, 9.323, 19.027], [4.116, 1.941, 17.631]]}, "structure_after_r2SCAN": {"cell_angstrom": [10.5, 10.5, 29.0], "elements": "O Si Si Si O O O Si O O O O O O O Si O O Si Si O O Si O O Si O O Si O Si O Si O Si O O O Si O O O O O Si Si O O O Si O O O O Si O O Si O O O O O Si O Si O Si Si Si O O O O Hf O O O Hf Hf O Hf O Hf Hf O O Hf O O O O Hf O O O O Hf Hf O O O Hf O O Hf O O O O Hf O Hf Hf O O Hf Hf Hf O O O O O O O O O Hf O O Hf Hf Hf Hf O O O O Hf O O O O Po Po O O O Po Ga O Ga Po O Ga O O O O O Ga O O O O", "tags": "0001010110010101001110110111000101111000000100001001010101111010110001011212121111122222121211121222222211212221121212112122121111212212112221111111111111111111111111", "positions_angstrom": [[7.743, 0.365, 5.562], [9.655, 6.299, 8.18], [7.18, 1.645, 6.437], [9.783, 6.842, 11.232], [1.966, 5.513, 5.764], [2.356, 3.327, 9.657], [10.245, 7.582, 7.395], [2.833, 9.725, 10.196], [3.51, 9.352, 16.924], [6.762, 8.245, 5.367], [7.498, 1.3, 8.015], [2.462, 0.765, 10.643], [8.402, 5.485, 7.53], [5.006, 8.321, 14.923], [0.429, 5.288, 8.102], [10.223, 2.45, 12.31], [3.124, 0.401, 6.788], [3.268, 7.054, 7.526], [1.088, 8.744, 12.397], [4.64, 5.874, 11.329], [8.423, 6.199, 11.821], [9.973, 4.476, 5.81], [8.58, 5.002, 12.865], [5.982, 9.8, 12.567], [5.882, 6.712, 7.355], [1.75, 5.948, 12.767], [10.119, 8.314, 11.831], [7.016, 10.043, 10.134], [1.796, 0.036, 7.658], [5.55, 1.588, 6.237], [4.544, 6.226, 8.113], [0.531, 5.863, 11.683], [3.195, 3.532, 8.204], [9.463, 6.828, 9.666], [4.721, 9.616, 15.817], [0.149, 2.06, 10.787], [5.466, 6.851, 12.278], [1.057, 1.199, 8.552], [6.973, 10.341, 8.564], [4.412, 6.795, 5.228], [4.245, 4.676, 7.73], [9.366, 8.758, 5.376], [4.045, 2.17, 8.313], [5.201, 4.317, 11.249], [7.913, 9.271, 5.956], [8.308, 4.665, 6.133], [7.144, 5.593, 5.329], [2.264, 9.379, 8.704], [3.224, 3.04, 15.334], [2.872, 6.86, 5.948], [5.365, 10.351, 8.206], [4.594, 6.344, 9.742], [7.734, 9.245, 7.605], [4.396, 9.461, 10.454], [6.051, 6.814, 5.743], [1.662, 5.063, 14.138], [7.751, 3.126, 6.107], [5.665, 10.255, 11.083], [5.62, 4.052, 15.922], [2.077, 8.685, 11.146], [9.427, 5.412, 14.131], [1.903, 3.441, 7.192], [9.458, 1.412, 13.309], [0.908, 4.65, 6.67], [3.142, 5.715, 11.999], [8.522, 8.355, 15.306], [0.64, 10.018, 6.687], [0.274, 8.526, 6.196], [4.538, 0.976, 7.355], [1.527, 1.923, 9.93], [1.712, 7.989, 5.558], [5.292, 1.346, 11.011], [8.859, 9.924, 15.63], [2.042, 5.475, 21.702], [10.139, 2.009, 19.304], [10.015, 1.98, 21.495], [0.55, 4.886, 17.704], [2.043, 8.976, 21.705], [9.347, 1.374, 15.296], [4.496, 5.494, 19.368], [1.848, 6.497, 16.18], [7.289, 4.114, 18.219], [3.4, 4.803, 17.461], [3.508, 8.974, 23.102], [6.173, 0.232, 22.0], [7.288, 1.983, 21.703], [4.76, 5.481, 21.518], [6.173, 7.229, 22.001], [6.362, 2.21, 17.825], [4.803, 0.228, 23.475], [9.988, 7.552, 15.563], [7.619, 3.732, 23.519], [7.213, 0.144, 18.05], [3.421, 0.15, 19.443], [3.461, 3.631, 19.562], [7.285, 8.981, 21.706], [10.349, 3.083, 15.562], [3.508, 1.974, 23.102], [8.765, 1.98, 23.083], [10.058, 7.23, 23.45], [7.617, 0.232, 23.518], [10.014, 5.479, 21.495], [3.507, 5.475, 23.1], [4.76, 8.98, 21.519], [0.39, 7.268, 19.788], [2.239, 0.388, 17.796], [2.36, 7.224, 23.519], [8.967, 1.189, 17.876], [2.36, 3.725, 23.518], [4.804, 7.226, 23.476], [0.929, 0.225, 21.983], [7.571, 7.702, 16.424], [10.119, 5.431, 19.416], [0.928, 3.725, 21.98], [5.83, 8.977, 18.134], [2.36, 0.224, 23.523], [4.771, 2.013, 19.302], [8.765, 5.479, 23.083], [0.058, 5.001, 15.677], [0.93, 9.194, 17.688], [10.059, 3.726, 23.451], [5.854, 7.241, 19.969], [10.056, 0.229, 23.451], [4.804, 3.728, 23.477], [6.169, 0.45, 19.784], [4.761, 1.982, 21.52], [0.53, 0.164, 19.766], [8.834, 3.568, 19.332], [4.378, 8.803, 19.468], [5.943, 5.694, 17.969], [2.043, 1.973, 21.705], [7.136, 7.419, 18.284], [0.928, 7.226, 21.981], [8.764, 8.979, 23.083], [5.257, 1.981, 15.79], [7.287, 5.48, 21.704], [4.107, 0.383, 14.958], [1.632, 7.502, 13.352], [7.618, 7.229, 23.517], [6.173, 3.73, 22.001], [10.014, 8.979, 21.495], [0.796, 3.754, 19.927], [3.379, 7.147, 19.274], [6.041, 0.044, 16.301], [6.22, 2.797, 12.097], [3.68, 5.012, 15.475], [7.487, 2.195, 15.293], [1.142, 2.762, 13.013], [1.27, 2.133, 18.078], [2.29, 1.331, 14.014], [6.1, 8.173, 13.378], [7.847, 8.057, 13.893], [2.026, 3.811, 18.348], [1.355, 8.37, 15.798], [8.329, 5.976, 18.936], [7.345, 4.077, 15.204], [1.181, 10.05, 13.302], [5.967, 3.782, 19.841], [8.394, 4.67, 16.553], [9.166, 3.686, 12.11], [7.118, 4.578, 13.467], [10.254, 8.974, 19.345], [5.139, 2.461, 13.686], [1.275, 0.738, 15.693], [8.454, 9.052, 18.791], [3.916, 1.647, 17.453]]}, "run_times": ["melt and quench of 2 cells with the learned potential PET-MAD, 64 runs (166 atoms): 2,006 to 6,921 s each on 4 vCPUs (AMD EPYC, Intel Xeon).", "r²SCAN relaxation, 128 runs (166 atoms): 451 to 1,874 s each on 16 vCPUs (AMD EPYC, Intel Xeon).", "HSE06 single point, 4 runs (166 atoms): 658 to 1,834 s each on 16 vCPUs (AMD EPYC, Intel Xeon)."]}